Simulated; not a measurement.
{"formula": "Rb4NaPu3O8", "space_group": "C2/m", "property": "magnetic ground state among collinear orders", "method": {"name": "r²SCAN+U (U = 1 eV on Pu)", "program": "dft", "known_error": "Our tests don't give its error for the magnetic order of a compound of Np or Pu, and it can choose the wrong order, or give one to a crystal that really has none."}, "notes": ["The moments are spins alone, and a site's is that within a sphere whose radius is about 0.4 of its atom's shortest bond.", "A label such as Pu2 counts that element's sites, in the structure's order.", "The values with spin–orbit coupling rest on a further run, with no atom moved and the spins started along c. All the others leave it out. A small change in an actinide's spin doesn't show that the coupling matters little.", "The moments on plutonium are the spins alone, without the orbital moment, which opposes the spin and is usually as large or larger. The real moments on plutonium, and their order, may be quite different, or they may vanish.", "The ground state's two gaps alone don't show whether spin–orbit coupling has inverted the bands.", "With spin–orbit coupling a gap in r²SCAN+U is usually too narrow, unless the bands are inverted, so it needn't be nearer the real one than the gap without.", "With a U, an order of the f orbitals can distort a crystal far more than it really does."], "caution": "Some of these results are doubtful; see the notes after them.", "values": {"magnetic_order": "ferromagnetic", "kind_of_order_is_decided_in_this_method": false, "net_moment_μB_per_formula_unit": 13.0, "magnetisation_T": 0.53, "site_moments_μB": {"Pu2": 3.65, "Pu1": 4.31, "O2": -0.04, "O1": -0.04, "O3": -0.07}, "with_spin_orbit": {"sizes_of_spin_moments_μB": {"Pu": {"from": 3.49, "to": 4.12}}, "net_spin_moment_μB_per_formula_unit": 12.56}, "without_it_on_the_same_k_points": {"sizes_of_spin_moments_μB": {"Pu": {"from": 3.65, "to": 4.31}}, "net_spin_moment_μB_per_formula_unit": 13.0}, "list_of_orders": [{"order": "parallel spins", "energy_meV_per_magnetic_atom": 0}, {"order": "spins opposed in none of the Pu1–Pu2 pairs at 3.57 Å, all of the Pu2–Pu2 pairs at 6.79 Å and all of the Pu1–Pu2 pairs at 6.80 Å", "energy_meV_per_magnetic_atom": 0.1}, {"order": "spins opposed in 1/4 of the Pu1–Pu2 pairs at 3.57 Å, half of the Pu2–Pu2 pairs at 6.79 Å and 1/4 of the Pu1–Pu2 pairs at 6.80 Å", "energy_meV_per_magnetic_atom": 4.7}, {"order": "spins opposed in all of the Pu1–Pu2 pairs at 3.57 Å, all of the Pu2–Pu2 pairs at 6.79 Å and none of the Pu1–Pu2 pairs at 6.80 Å", "energy_meV_per_magnetic_atom": 27}]}, "structure": {"cell": {"a": 12.356, "b": 7.142, "c": 7.68, "beta": 122.55}, "sites": [["Rb", "2a", 0, 0, 0], ["Rb", "2b", 0, 0.5, 0], ["Rb", "4e", 0.25, 0.25, 0], ["Na", "2c", 0, 0, 0.5], ["Pu", "2d", 0, 0.5, 0.5], ["Pu", "4f", 0.25, 0.25, 0.5], ["O", "4i", 0.2407, 0, 0.6763], ["O", "4i", 0.2695, 0, 0.3172], ["O", "8j", 0.0379, 0.2667, 0.3228]], "relaxed_in": "r²SCAN+U (U = 1 eV on Pu)", "starting_structure": "a calculated one from the Alexandria database"}, "ground_state": {"method": "r²SCAN+U", "program": "dft", "energy_above_hull_meV_per_atom": 0}, "notes_on_the_results": {"notes": ["By their coarse meshes of k-points, the list's energies can be several meV off.", "The crystal's relaxation began in space group R-3m with 16 atoms in the primitive cell, and didn't keep that symmetry.", "The magnetic order is undecided, since the lowest states are too close to rank with confidence. One of them has opposed spins and no net moment, and the values are for another.", "This is the lowest state found from 12 collinear starts. The list's distances and energies, per Pu, are from rougher runs with fewer k-points, on the structure relaxed from parallel spins. With the full k-points, and relaxed only where that promised a gain, the best other state lies 0.1 meV per Pu higher. The list leaves out further states, from +4.7 up.", "The electrons with a U may settle in several states, and this is the lowest that a search found in this cell. The orbitals with a U have less symmetry than the starting structure, and the atoms were free to follow."]}}